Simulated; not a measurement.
{"material": "amorphous SiO₂/largely crystalline HfO₂ with an oxide layer of 50% Li and 50% Ti", "family": "dipole layers between amorphous silica and largely crystalline hafnia", "design": {"dopant": "Li", "codopant": "Ti", "share": 50}, "added_cations_1e14_per_cm2": {"Li": 3.63, "Ti": 3.63}, "method": "Learned potentials made this structure. NEP89 quenched the two films, and PET-MAD relaxed them, and then, with every mass set to 25 u, melted the middle of the stack at 5000 K, held it at 3200 K for 4.5 ps, cooled it to 1400 K in 9 ps and then to 100 K, and relaxed it. r²SCAN at 500 eV (PAW, Γ point, dipole correction) then relaxed it for up to 12 steps, towards 0.12 eV/Å. Atoms tagged 0 stayed where the potentials put them, and those tagged 2 moved as one body. The undoped stacks' and crystalline oxides' values were calculated beforehand in the DFT code, with the same PAW files. A threshold shift is the vacuum step of a blank, which is the same stack with a layer of HfO₂, less this stack's.", "check_against_measurements": "This method missed its check: for six elements, differences between mean shifts were 0.32 V off, where 0.25 was allowed and predicting no change gives 0.44. That supports a large change's direction, and not its size. The other quantities are unchecked. No measured shift was compared for Li. Measured with Ti alone, in other stacks: about +0.25 V for 1 nm of its oxide (Maeng et al., Applied Physics Letters 96, 082905, 2010).", "limits": "There is no silicon channel, gate metal or fixed charge, and the layer was put at the interface by hand. The potentials have no explicit long-range electrostatics. PET-MAD's energies favour large dipoles more than r²SCAN's do, so it probably exaggerates differences between layers. The slab's free faces can set its gap. The melt's height is fixed by an assumed volume for each oxide, which the added thickness mostly repeats.", "note": "This is one small glass. Its step scatters from glass to glass by 0.6 to 1.2 V, depending on the layer, so only the mean of many is a prediction. A state's shares are as the DFT code divides it among the atoms, and another division would give other shares.", "zero_of_the_shifts": "The blank only adds HfO₂ to HfO₂, which should shift nothing, yet its vacuum step lies 0.26 ± 0.05 V from that of the stack with no layer, for an unknown cause. So the zero of these shifts is unsure by about that much, and those from the blank were mostly more negative than the measured ones.", "threshold_shift_of_all_cells_V": {"mean": -0.652, "standard_error": 0.075, "cells": 128, "mean_from_the_stack_with_no_layer": -0.387}, "r2SCAN": {"vacuum_step_hafnia_less_silica_eV": -0.498, "slab_gap_eV": 3.513, "highest_filled_state_shares": {"Si": 0.0, "O": 0.91, "Hf": 0.03, "Li": 0.02, "Ti": 0.04}, "lowest_empty_state_shares": {"Si": 0.0, "O": 0.19, "Hf": 0.03, "Li": 0.0, "Ti": 0.78}, "threshold_shift_V": -1.011, "largest_force_left_eV_per_angstrom": 0.079, "dopants": {"Li": {"effective_coordination_number": 3.11, "oxygen_bond_angstrom": 1.997, "share_of_its_oxygens_on_Si": 0.42, "share_of_its_oxygens_on_Hf": 0.67}, "Ti": {"effective_coordination_number": 4.75, "oxygen_bond_angstrom": 1.891, "share_of_its_oxygens_on_Si": 0.16, "share_of_its_oxygens_on_Hf": 0.84}}, "Si_O_Si_bridges": 44, "oxygens_on_one_Si": 8, "O_O_bonds": 0}, "structure_from_the_learned_potentials": {"cell_angstrom": [10.5, 10.5, 28.0], "elements": "Si O O O O O O Si O Si O O Si O Si Si O O O O O O O Si O Si Si Si O Si O O Si O Si O O O Si Si O O O O O O Si Si O O O O O O Si Si O O O O O Si Si O O O O Si O Si O Si O Hf Hf O Hf Hf Hf O O Hf Hf O O Hf Hf O Hf O O O O O O O Hf O Hf Hf O O O Hf O O O O O O Hf O O Hf O O O Hf O O O Hf O O O Hf O Hf O O O O O O O Hf Hf O Hf Hf O O O O Li Ti Li O Li O Ti Ti Ti O O O O O O O O Li", "tags": "000101010101000101100110101010011100000101101001111000110010110010111110122221212221221211212122211112212211221111111222222112211121212112212111111111111111111111", "positions_angstrom": [[4.192, 7.309, 6.148], [10.113, 2.678, 6.824], [5.676, 0.878, 5.026], [2.372, 3.406, 13.505], [7.445, 2.252, 6.531], [4.753, 8.077, 12.108], [2.158, 2.069, 6.302], [5.301, 9.406, 11.288], [2.629, 6.923, 5.92], [2.583, 4.986, 13.423], [1.363, 6.406, 8.248], [2.312, 8.281, 10.095], [7.486, 5.762, 8.482], [6.693, 7.176, 8.369], [5.198, 10.013, 5.845], [9.347, 1.172, 10.157], [8.448, 8.192, 6.281], [7.691, 5.29, 10.005], [8.187, 7.755, 10.768], [10.499, 6.681, 5.881], [5.989, 3.708, 5.158], [4.052, 10.472, 11.227], [10.324, 8.153, 9.155], [3.377, 1.341, 7.098], [9.539, 10.122, 10.651], [1.363, 6.176, 6.62], [7.757, 0.678, 12.551], [5.959, 2.256, 5.908], [2.421, 8.538, 13.988], [1.162, 3.162, 6.984], [6.44, 9.789, 6.866], [9.078, 5.792, 12.289], [1.153, 7.323, 9.577], [8.403, 1.676, 11.385], [8.837, 1.728, 7.128], [5.156, 6.067, 5.788], [8.263, 9.516, 8.684], [6.666, 4.734, 7.528], [5.213, 7.354, 8.986], [0.08, 6.475, 12.286], [4.788, 8.552, 5.242], [4.759, 2.172, 12.584], [4.789, 6.273, 10.094], [4.737, 2.256, 7.008], [2.526, 0.785, 13.132], [1.644, 3.34, 8.539], [6.424, 5.077, 5.934], [5.462, 1.819, 14.034], [7.023, 1.648, 13.625], [2.794, 2.275, 10.852], [1.108, 5.644, 13.202], [8.926, 6.031, 7.799], [8.643, 1.626, 8.736], [3.774, 10.405, 6.514], [3.514, 1.361, 11.992], [7.864, 6.24, 11.326], [4.245, 7.67, 7.745], [7.83, 5.786, 5.433], [5.316, 8.84, 9.747], [1.404, 4.589, 6.297], [0.956, 6.816, 19.096], [9.063, 8.804, 9.869], [8.938, 6.659, 6.288], [8.978, 0.225, 6.516], [8.87, 10.36, 13.358], [2.813, 1.052, 8.595], [0.66, 6.341, 10.784], [1.88, 2.09, 9.551], [0.412, 1.639, 10.047], [4.891, 6.472, 11.731], [6.63, 10.148, 11.83], [8.029, 9.513, 7.074], [8.505, 8.339, 15.424], [9.561, 1.508, 22.548], [4.313, 9.341, 21.447], [0.814, 7.902, 22.971], [6.062, 1.506, 22.548], [4.211, 3.03, 16.94], [9.561, 6.757, 22.546], [9.676, 9.846, 17.3], [2.563, 8.225, 21.154], [7.81, 9.344, 21.45], [2.562, 6.754, 22.544], [4.315, 4.225, 19.348], [0.808, 5.462, 22.913], [0.812, 4.091, 21.445], [0.742, 8.32, 17.746], [7.807, 5.464, 22.92], [2.482, 0.434, 18.853], [0.792, 9.642, 19.343], [7.813, 2.656, 22.974], [7.772, 1.697, 19.252], [6.062, 2.977, 21.158], [0.479, 2.975, 15.532], [7.813, 7.905, 22.974], [4.311, 7.902, 22.972], [7.81, 4.094, 21.448], [5.209, 3.02, 15.092], [7.849, 8.722, 17.288], [6.03, 0.66, 18.837], [7.85, 9.668, 19.223], [2.562, 2.974, 21.153], [4.31, 2.653, 22.972], [4.523, 8.291, 17.755], [7.807, 0.215, 22.922], [9.55, 0.255, 20.963], [4.064, 1.559, 18.446], [4.734, 4.974, 17.027], [0.814, 2.653, 22.972], [2.557, 0.25, 20.962], [2.676, 5.494, 18.767], [4.871, 0.387, 14.53], [0.925, 0.174, 14.886], [3.112, 10.137, 15.067], [2.358, 3.925, 17.381], [4.311, 6.77, 19.088], [7.856, 4.502, 19.312], [0.812, 9.341, 21.446], [9.56, 8.229, 21.159], [6.057, 0.254, 20.962], [0.808, 0.212, 22.915], [4.312, 4.092, 21.445], [2.558, 5.5, 20.961], [6.147, 2.332, 17.532], [9.279, 7.335, 17.889], [6.062, 6.754, 22.547], [6.056, 5.503, 20.96], [5.9, 5.47, 18.608], [9.322, 2.261, 17.437], [2.602, 7.117, 17.31], [4.312, 0.211, 22.918], [0.656, 7.737, 15.749], [6.063, 8.227, 21.159], [0.93, 1.653, 18.541], [9.549, 5.504, 20.961], [9.768, 5.675, 18.931], [9.53, 0.657, 18.834], [9.561, 2.978, 21.159], [2.562, 1.505, 22.545], [10.049, 9.175, 14.417], [4.311, 5.46, 22.917], [6.053, 9.847, 17.309], [10.046, 4.818, 17.15], [0.778, 4.295, 19.327], [9.496, 6.455, 16.027], [7.778, 3.179, 17.832], [5.992, 4.75, 15.562], [4.297, 9.628, 19.298], [2.413, 8.751, 12.027], [2.451, 9.734, 17.209], [0.551, 3.288, 17.342], [2.554, 7.294, 15.365], [1.596, 2.002, 14.567], [10.444, 7.98, 12.846], [3.055, 5.652, 14.831], [2.899, 1.71, 15.802], [3.741, 5.548, 12.371], [6.444, 6.128, 12.13], [6.383, 7.311, 17.759], [7.241, 4.677, 16.98], [4.106, 8.382, 15.751], [3.312, 9.634, 9.325]]}, "structure_after_r2SCAN": {"cell_angstrom": [10.5, 10.5, 28.0], "elements": "Si O O O O O O Si O Si O O Si O Si Si O O O O O O O Si O Si Si Si O Si O O Si O Si O O O Si Si O O O O O O Si Si O O O O O O Si Si O O O O O Si Si O O O O Si O Si O Si O Hf Hf O Hf Hf Hf O O Hf Hf O O Hf Hf O Hf O O O O O O O Hf O Hf Hf O O O Hf O O O O O O Hf O O Hf O O O Hf O O O Hf O O O Hf O Hf O O O O O O O Hf Hf O Hf Hf O O O O Li Ti Li O Li O Ti Ti Ti O O O O O O O O Li", "tags": "000101010101000101100110101010011100000101101001111000110010110010111110122221212221221211212122211112212211221111111222222112211121212112212111111111111111111111", "positions_angstrom": [[4.192, 7.309, 6.148], [10.113, 2.678, 6.824], [5.676, 0.878, 5.026], [2.461, 3.43, 13.414], [7.445, 2.252, 6.531], [4.81, 8.117, 12.087], [2.158, 2.069, 6.302], [5.352, 9.442, 11.256], [2.629, 6.923, 5.92], [2.618, 5.012, 13.388], [1.363, 6.406, 8.248], [2.334, 8.277, 10.08], [7.486, 5.762, 8.482], [6.693, 7.176, 8.369], [5.198, 10.013, 5.845], [9.371, 1.181, 10.146], [8.448, 8.192, 6.281], [7.703, 5.296, 10.004], [8.203, 7.762, 10.76], [10.499, 6.681, 5.881], [5.989, 3.708, 5.158], [4.111, 10.512, 11.165], [10.341, 8.168, 9.15], [3.377, 1.341, 7.098], [9.548, 10.133, 10.637], [1.363, 6.176, 6.62], [7.812, 0.707, 12.524], [5.959, 2.256, 5.908], [2.474, 8.605, 13.907], [1.162, 3.162, 6.984], [6.44, 9.789, 6.866], [9.102, 5.801, 12.278], [1.164, 7.329, 9.569], [8.448, 1.712, 11.367], [8.837, 1.728, 7.128], [5.156, 6.067, 5.788], [8.263, 9.516, 8.684], [6.666, 4.734, 7.528], [5.213, 7.354, 8.986], [0.106, 6.478, 12.257], [4.788, 8.552, 5.242], [4.864, 2.206, 12.497], [4.808, 6.281, 10.095], [4.737, 2.256, 7.008], [2.635, 0.816, 13.091], [1.644, 3.34, 8.539], [6.424, 5.077, 5.934], [5.546, 1.884, 13.965], [7.112, 1.696, 13.598], [2.835, 2.305, 10.822], [1.132, 5.645, 13.171], [8.926, 6.031, 7.799], [8.643, 1.626, 8.736], [3.774, 10.405, 6.514], [3.596, 1.402, 11.943], [7.885, 6.249, 11.322], [4.245, 7.67, 7.745], [7.83, 5.786, 5.433], [5.337, 8.848, 9.725], [1.404, 4.589, 6.297], [1.062, 6.906, 18.995], [9.076, 8.812, 9.864], [8.938, 6.659, 6.288], [8.978, 0.225, 6.516], [8.939, 10.388, 13.304], [2.813, 1.052, 8.595], [0.669, 6.328, 10.752], [1.897, 2.095, 9.548], [0.44, 1.626, 10.033], [4.926, 6.509, 11.725], [6.679, 10.185, 11.796], [8.029, 9.513, 7.074], [8.61, 8.379, 15.329], [9.686, 1.606, 22.42], [4.438, 9.439, 21.32], [0.94, 8.0, 22.844], [6.187, 1.604, 22.421], [4.318, 3.121, 16.848], [9.686, 6.855, 22.419], [9.785, 9.94, 17.168], [2.688, 8.323, 21.027], [7.936, 9.442, 21.323], [2.688, 6.852, 22.416], [4.438, 4.321, 19.21], [0.934, 5.56, 22.786], [0.937, 4.189, 21.318], [0.846, 8.404, 17.656], [7.932, 5.562, 22.793], [2.608, 0.53, 18.735], [0.911, 9.746, 19.217], [7.938, 2.754, 22.847], [7.898, 1.785, 19.124], [6.188, 3.075, 21.031], [0.597, 3.094, 15.434], [7.938, 8.004, 22.847], [4.436, 8.001, 22.845], [7.936, 4.192, 21.321], [5.287, 3.105, 14.99], [7.953, 8.802, 17.179], [6.153, 0.746, 18.713], [7.973, 9.762, 19.096], [2.687, 3.072, 21.026], [4.435, 2.751, 22.845], [4.638, 8.374, 17.638], [7.932, 0.313, 22.795], [9.675, 0.353, 20.836], [4.191, 1.656, 18.356], [4.876, 5.056, 16.893], [0.94, 2.751, 22.844], [2.683, 0.348, 20.834], [2.794, 5.596, 18.66], [4.967, 0.458, 14.476], [0.999, 0.248, 14.819], [3.203, 10.207, 14.986], [2.486, 4.024, 17.279], [4.435, 6.861, 18.967], [7.969, 4.599, 19.185], [0.938, 9.439, 21.319], [9.686, 8.327, 21.032], [6.182, 0.352, 20.835], [0.934, 0.31, 22.788], [4.437, 4.19, 21.318], [2.684, 5.598, 20.834], [6.267, 2.406, 17.398], [9.379, 7.435, 17.811], [6.187, 6.852, 22.42], [6.181, 5.601, 20.833], [6.031, 5.558, 18.475], [9.458, 2.368, 17.321], [2.706, 7.203, 17.216], [4.438, 0.31, 22.791], [0.745, 7.81, 15.67], [6.188, 8.326, 21.032], [1.059, 1.752, 18.427], [9.675, 5.602, 20.834], [9.873, 5.762, 18.807], [9.657, 0.749, 18.704], [9.687, 3.077, 21.032], [2.687, 1.603, 22.418], [10.149, 9.222, 14.353], [4.437, 5.559, 22.79], [6.163, 9.928, 17.193], [10.189, 4.944, 17.024], [0.889, 4.384, 19.203], [9.583, 6.533, 15.937], [7.892, 3.252, 17.705], [6.122, 4.801, 15.452], [4.416, 9.717, 19.173], [2.424, 8.754, 11.99], [2.57, 9.81, 17.1], [0.68, 3.402, 17.25], [2.635, 7.361, 15.281], [1.664, 2.051, 14.508], [10.501, 7.996, 12.781], [3.093, 5.687, 14.786], [2.982, 1.775, 15.737], [3.759, 5.606, 12.343], [6.47, 6.144, 12.13], [6.5, 7.39, 17.63], [7.387, 4.762, 16.854], [4.202, 8.445, 15.632], [3.336, 9.649, 9.358]]}, "run_times": ["melt and quench of 2 cells with the learned potential PET-MAD, 64 runs (162 atoms): 2,114 to 5,623 s each on 4 vCPUs (AMD EPYC, Intel Xeon).", "r²SCAN relaxation, 128 runs (162 atoms): 72 to 1,006 s each on 16 vCPUs (AMD EPYC, Intel Xeon).", "HSE06 single point, 4 runs (162 atoms): 407 to 1,090 s each on 16 vCPUs (AMD EPYC, Intel Xeon)."]}